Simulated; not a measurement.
{"formula": "Sc4NSe3", "space_group": "Cmmm", "property": "electric field gradients and quadrupole couplings", "method": {"name": "r²SCAN", "program": "dft", "known_error": "In our tests on 74 crystals, 83 quadrupole couplings of various elements lay typically 10% from the measured ones, and within 25% four times in five, though small ones can be far off."}, "notes": ["The gradients are for atoms at rest. Vzz is the tensor's principal value of largest size. A coupling is the size of eQVzz/h, for the isotope's tabulated quadrupole moment Q (Stone, IAEA, INDC(NDS)-0833, 2021). A site's number counts its element's sites in the structure's order."], "caution": "Some of these results are doubtful; see the notes after them.", "values": {"sites": {"Sc1": {"Vzz_1e21_V_per_m2": -0.13, "asymmetry": 0.03, "Vzz_axis": "along b (towards a neighbouring Se)", "isotope": "45Sc", "quadrupole_coupling_size_MHz": 0.695, "highest_NQR_line_MHz": 0.149}, "Sc2": {"Vzz_1e21_V_per_m2": 1.1, "asymmetry": 0.74, "Vzz_axis": "along a", "isotope": "45Sc", "quadrupole_coupling_size_MHz": 5.87, "highest_NQR_line_MHz": 1.18}, "N": {"Vzz_1e21_V_per_m2": -1.34, "asymmetry": 0.46, "isotope": "14N", "quadrupole_coupling_size_MHz": 0.664, "highest_NQR_line_MHz": 0.575}, "Se1": {"Vzz_1e21_V_per_m2": 5.21, "asymmetry": 0.82}, "Se2": {"Vzz_1e21_V_per_m2": 5.36, "asymmetry": 0.83}}}, "structure": {"cell": {"a": 7.545, "b": 10.549, "c": 3.631}, "sites": [["Sc", "4g", 0.2964, 0, 0], ["Sc", "4j", 0, 0.2873, 0.5], ["N", "2c", 0.5, 0, 0.5], ["Se", "2d", 0, 0, 0.5], ["Se", "4e", 0.25, 0.25, 0]], "relaxed_in": "r²SCAN", "starting_structure": "a guess, made by putting other elements into a known structure and scaling its cell"}, "ground_state": {"method": "r²SCAN", "program": "dft", "energy_above_hull_meV_per_atom": 119, "magnetic_order": "none"}, "notes_on_the_results": {"notes": ["At Sc1, a coarser mesh of k-points changes the gradient by 7%.", "At N, Se1 and Se2, a coarser mesh of k-points may change the gradient by up to a quarter, or by 0.04 × 10²¹ V/m² where it is small.", "Where the asymmetry is near 1, Vzz's sign and axis say little."]}, "run_times": {"this_property": ["r²SCAN single point with electric field gradients, 2 runs (8 atoms): 10 s (1,296 k-points) and 16 s (2,688 k-points) on 16 vCPUs (AMD EPYC)."]}}